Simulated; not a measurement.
{"formula": "Ba7Pd(BO3)6", "space_group": "R-3", "property": "relaxed structure and formation energy", "method": {"name": "r²SCAN", "program": "dft", "known_error": "On oxides and halides in our tests, it missed measured formation enthalpies by 0.07 eV per atom and volumes by 1% on average. Its competing phases and elements may have used any of our builds. Put on one zero, their energies agreed within 0.13 meV per atom in nine of ten, but about one magnetic run in fifty ended in another state."}, "notes": ["A learned potential took the relaxation's first steps, and DFT finished it. No distortion of lower symmetry was looked for, except any that an order of spins or orbitals brings, so the crystal may be unstable against one.", "The hull is built from a list of measured and predicted phases of these elements, in the same method. Most of those were relaxed by a learned potential and then loosely by DFT, which in a few left the potential's cell as it was.", "In our tests the cohesive energies of 22 transition metals missed by 0.4 eV per atom on average, and a compound carries its elements' errors in proportion.", "A label such as Ba1 counts that element's sites, in the structure's order.", "The formation energy is relative to bcc Ba, fcc Pd (ferromagnetic in r²SCAN, unlike the real metal; the moments lower that metal by about 10 meV per Pd atom), α-rhombohedral B and O₂ molecules.", "Our list of phases has no other structure of this formula, so none was compared.", "In our tests on compounds of Rh, Ir, Pd, Pt or Au with oxygen or a halogen, the gap in r²SCAN was typically 30 to 50% narrower than HSE06's, which may itself be too wide."], "structure": {"cell": {"a": 13.068, "c": 9.537}, "sites": [["Ba", "3a", 0, 0, 0], ["Ba", "18f", 0.0365, 0.4678, 0.2994], ["Pd", "3b", 0, 0, 0.5], ["B", "18f", 0.057, 0.1881, 0.2545], ["O", "18f", 0.0096, 0.254, 0.2056], ["O", "18f", 0.0278, 0.1485, 0.3949], ["O", "18f", 0.0345, 0.866, 0.179]], "relaxed_in": "r²SCAN", "before_relaxation": {"source": "a guess, made by putting other elements into another crystal's structure, and relaxing or resizing it with learned potentials", "space_group": "R-3", "cell": {"a": 13.07, "c": 9.533}, "sites": [["Ba", "3a", 0, 0, 0], ["Ba", "18f", 0.0357, 0.4665, 0.2999], ["Pd", "3b", 0, 0, 0.5], ["B", "18f", 0.0554, 0.1875, 0.2541], ["O", "18f", 0.0064, 0.2518, 0.204], ["O", "18f", 0.0269, 0.1485, 0.3943], ["O", "18f", 0.0358, 0.867, 0.1792]]}}, "values": {"formation_energy_eV_per_atom": -2.78, "energy_above_hull_meV_per_atom": 0, "cohesive_energy_eV_per_atom": 6.11, "band_gap_eV": 1.97, "gap_is_direct": true, "least_direct_gap_eV": 1.97, "density_g_per_cm3": 5.02, "volume_Å3_per_atom": 14.69, "magnetic_order": "none", "dimensions_of_bonding": 3, "is_polar": false, "nearest_neighbours_Å": {"B–O": 1.36, "Pd–O": 2.05, "Ba–O": 2.64}, "neighbours": {"Ba1": "6 O at 2.64 Å [BaO₆ octahedron, angles 83 to 97°]", "Ba2": "8 O at 2.66 to 3.03 Å [1 more O at 3.25 Å]", "Pd": "6 O at 2.05 Å [PdO₆ octahedron, angles 82 to 98°]", "B": "3 O (1 at 1.36, 1 at 1.37 and 1 at 1.42 Å)", "O1": "1 B at 1.37 Å and 4 Ba at 2.78 to 3.03 Å", "O2": "1 B at 1.42 Å, 1 Pd at 2.05 Å (B–O–Pd 134°) and 2 Ba at 2.71 and 2.82 Å", "O3": "1 B at 1.36 Å and 3 Ba (1 at 2.64, 1 at 2.66 and 1 at 2.67 Å)"}, "shortest_distances_of_other_pairs_Å": {"Ba–B": 3.13, "Ba–Pd": 3.65}, "lowest_mixture_of_other_formulas": [{"formula": "Ba3(BO3)2", "space_group": "C2/c", "share_of_atoms": 0.516, "formation_energy_eV_per_atom": -3.026, "structure_is_from": "our own calculations"}, {"formula": "BaB2O4", "space_group": "P2_1/c", "share_of_atoms": 0.328, "formation_energy_eV_per_atom": -2.903, "structure_is_from": "our own calculations"}, {"formula": "BaPdO3", "space_group": "P6_3cm", "share_of_atoms": 0.156, "formation_energy_eV_per_atom": -1.664, "structure_is_by_analogy": true}], "energy_above_that_mixture_meV_per_atom": -7}, "notes_on_the_results": {"notes": ["Through its 6 O, Ba1 shares corners with 12 Ba (Ba–O–Ba 106 to 135°) and 6 B. Through its 8 O, Ba2 shares edges with 7 Ba, 1 Pd and 2 B, and corners with 4 Ba and 4 B. Through its 6 O, Pd shares edges with 6 Ba, and corners with 6 B. Through its 3 O, B shares edges with 2 Ba, and corners with 5 Ba and 1 Pd.", "The BaB₂O₄ in the mixture lies 8 meV per atom below a measured form, which is in space group R3c (COD 2015570).", "The relaxed crystal is itself among the listed phases, one built by analogy with a form of Ba₇SnB₆O₁₈.", "No moments survive from a start with parallel spins.", "The band gap is direct, at a point near k = (0, 0.47, 0.13). The conduction bands are as low at a point near k = (0.73, −0.53, 0.27), to within 0.01 eV. Here k is in the reciprocal axes of the conventional cell."]}, "run_times": {"relaxation_and_ground_state": ["The learned potential PET-MAD, first guess at the structure, which DFT may not use (32 atoms): 16 s on 4 vCPUs (AMD EPYC).", "r²SCAN single point, 2 runs (32 atoms): 10 s (3×3×3 k-mesh, spin-polarised) and 11 s (100 k-points) on 16 vCPUs (AMD EPYC).", "r²SCAN relaxation (32 atoms, 3×3×3 k-mesh, 6 steps): 13 s on 16 vCPUs (AMD EPYC).", "r²SCAN single point with band energies, 2 runs (32 atoms, 3×3×3 k-mesh): 15 s (bands at 48 k-points) and 15 s (bands at 39 k-points) on 16 vCPUs (AMD EPYC).", "Together these used 18 vCPU-minutes."]}}